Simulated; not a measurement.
{"formula": "GdNbO4", "space_group": "C2/c", "property": "band gap", "method": {"name": "HSE06, without phonons or spin–orbit coupling", "program": "dft", "known_error": "In our tests on 35 oxides of early transition metals to which it gave over 4 eV, HSE06's gap was always wider than the measured one, mostly an edge of absorption, by 1.0 eV on average."}, "notes": ["HSE06 with spin–orbit coupling isn't set up here for magnets.", "Coordinates of k are in the reciprocal axes of the conventional cell.", "The remaining notes are on the crystal's structure and ground state.", "r²SCAN can choose the wrong magnetic order, or give one to a crystal that really has none."], "structure": {"cell": {"a": 7.151, "b": 11.12, "c": 5.127, "beta": 131.62}, "sites": [["Gd", "4e", 0, 0.1286, 0.25], ["Nb", "4e", 0, 0.6072, 0.25], ["O", "8f", 0.1571, 0.2909, 0.6611], ["O", "8f", 0.2444, 0.4674, 0.1968]], "relaxed_in": "r²SCAN", "starting_structure": "a calculated one from the Materials Project"}, "values": {"band_gap_eV": 5.25, "gap_type": "indirect", "valence_top_at": "Γ", "conduction_bottom_at": "zone-boundary point k = (0, 1, 0)", "least_direct_gap_eV": 5.37, "least_direct_gap_at": "zone-boundary point k = (0, 1, 0)", "band_gap_with_spin_orbit_eV": null}, "measured": ["The measured optical gap is 4.93 eV, from a fit that allows for excitons, at an unstated temperature, by diffuse reflectance, on a powder, taken here to be of the form with space group C2/c (Garg et al., arXiv:2401.13477, 2024).", "A measured optical gap includes the effect of vibrations, which usually narrow it, by as much as 1 eV in the widest gaps. The exciton's binding lowers it too, and only some calculations include that. It can lie above a calculated one where the gap is indirect or forbidden, or where it is read from a Tauc plot, which depends on the kind of transition that is assumed.", "Measured: band gap 4.93 eV (monoclinic fergusonite, powder, UV-vis diffuse reflectance)."], "ground_state": {"method": "r²SCAN", "program": "dft", "energy_above_hull_meV_per_atom": 0, "band_gap_eV": 4.14, "magnetic_order": "antiferromagnetic"}, "run_times": {"this_property": ["HSE06 single point with band energies (12 atoms, 32 k-points, bands at 5 k-points, spin-polarised): 72 s on 16 vCPUs (AMD EPYC)."]}}